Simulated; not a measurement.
{"formula": "BiSbTe3", "space_group": "P2/m", "property": "a dopant's or impurity's charge states, levels and formation energy", "of": {"defect": "Nb on Bi's site"}, "series": ["Guests on Bi's site in BiSbTe3 (P2/m)", "Nb on Bi's site in different crystals"], "results": {"r²SCAN+rVV10": {"method": {"name": "r²SCAN+rVV10 supercell at one k-point, searched from several starting structures in PBEsol, corrected for its size, and set against HSE06's band edges, with the energies of the states that are stable or nearly so from a larger supercell of 100 atoms at four k-points", "program": "VASP 6.6.1 for the supercells and the alignment of the band edges, and our DFT code for the host's permittivities, gap in HSE06 and competing phases, with our own scripts for the search, the relaxations and the size correction", "known_error": "As it's run here, against 33 measured levels of 4d and 5d metals on a site (21 in Si or Ge), this method was 0.18 eV off on average, or 14% of the gap (35% at worst), and mostly too high, where guessing mid-gap is 26% off. Any that it didn't find in the gap (5) count as at its edge. That passed our mark. For impurities of all sorts it missed our pass mark in Ge, since it lacked over a fifth of the levels and it often mistook the change from one guest to another: 29 levels were 24% of the gap off on average, and mostly too high. The tests of the method as it's run here weren't blind: the calculation, and our rules for which values count, were refined after results on those cases had been seen, though nothing was fitted to them. Formation energies were checked only for 8 interstitial 3d metals in Si, and were 0.43 eV (16%) from measured ones on average, and mostly too low.", "formation_energies": "They are VASP's, all lowered by 0.01 eV, which is our DFT code's difference from it on single points at a charge of +1, each with its own elements. That is because VASP's PAW files here are lighter."}, "values": {"host_band_gap_in_HSE06_eV": 0.6, "stable_charges": [2, 1, 0, -1], "further_charges_may_be_stable": true, "transition_levels": [{"charges": "+2/+1", "above_valence_band_eV": 0.2, "below_conduction_band_eV": 0.4}, {"charges": "+1/0", "above_valence_band_eV": 0.33, "below_conduction_band_eV": 0.28}, {"charges": "0/-1", "above_valence_band_eV": 0.51, "below_conduction_band_eV": 0.1}], "formation_energy_with_fermi_level_at_valence_band_top_eV": {"+2": 0.55, "+1": 0.75, "0": 1.08, "-1": 1.58}, "formation_energy_with_fermi_level_in_mid_gap_eV": 1.05, "growth_for_these_energies": {"favours_the_defect": "most", "chemical_potentials_from_elements_at_0_K_eV": {"Nb": -1.31, "Bi": -0.41}, "in_equilibrium_with": ["solid Sb₂Te₃ from the Materials Project", "solid Bi₂Te₃ from the Materials Project", "solid Nb₃SbTe₆ (structure by analogy)"]}, "unpaired_electrons": {"+2": 0, "+1": 1, "0": 2, "-1": 3}, "capture_of_a_carrier": {"charge_before": 0, "captures": "hole", "zero_phonon_line_eV": 0.33, "relaxation_energy_eV": 0.1, "mean_phonon_energy_meV": null, "huang_rhys_factor": null, "classical_barrier_to_nonradiative_capture_eV": null, "emission_peak_if_radiative_eV": 0.23, "emission_width_at_300_K_eV": 0.17}}, "bader_charges": {"method": "Bader's partition of r²SCAN+rVV10's density in our DFT code, on VASP's structures and spins, in units of e. They are usually much smaller than formal charges.", "by_the_cell's_charge": {"+2": {"guest": 1.42, "atom_that_it_replaces": 0.77, "nearest_neighbours": [{"element": "Te", "count": 6, "mean_charge": -0.53, "in_the_perfect_crystal": -0.5}]}, "+1": {"guest": 1.33, "atom_that_it_replaces": 0.77, "nearest_neighbours": [{"element": "Te", "count": 6, "mean_charge": -0.55, "in_the_perfect_crystal": -0.5}]}, "0": {"guest": 1.22, "atom_that_it_replaces": 0.77, "nearest_neighbours": [{"element": "Te", "count": 6, "mean_charge": -0.57, "in_the_perfect_crystal": -0.5}]}, "−1": {"guest": 1.08, "atom_that_it_replaces": 0.77, "nearest_neighbours": [{"element": "Te", "count": 6, "mean_charge": -0.58, "in_the_perfect_crystal": -0.5}]}}}, "second_code": {"method": "Our DFT code repeated the stable states in r²SCAN+rVV10 as single points on VASP's structures and spins, with its own PAW files and its own energies of the elements. It then searched each for a lower electronic state, with the spin free and the atoms held. The structures, the band edges, any change in a larger supercell and any hydrogen-like estimate are taken from the first calculation, so those aren't checked.", "levels_above_valence_band": {"(+2/+1)": {"VASP_eV": 0.2, "dft_eV": 0.2, "difference_as_percent_of_the_gap": 0.0}, "(+1/0)": {"VASP_eV": 0.33, "dft_eV": 0.33, "difference_as_percent_of_the_gap": 0.0}, "(0/−1)": {"VASP_eV": 0.51, "dft_eV": 0.52, "difference_as_percent_of_the_gap": 2.0}}, "formation_energy_from_the_elements_in_mid_gap": {"VASP_eV": 0.16, "dft_eV": 0.15, "difference_as_percent": -6.3}, "search_by_charge": {"+2": "It found no state more than 0.05 eV lower.", "+1": "It found no state more than 0.05 eV lower.", "0": "It found no state more than 0.05 eV lower.", "−1": "It found no state more than 0.05 eV lower."}}, "g0w0": {"method": "Our DFT code ran G₀W₀ from r²SCAN, without spin–orbit coupling, on the host's own cell, with a k-mesh of 4×2×2, and on the defect's closed shells, with the supercell's 50 sites and one k-point. A closed shell's quasiparticle gives the level with the atoms held, and our own code corrects that for the cell's size, taking its charge as a point. VASP's energy of the relaxation that follows is added where an electron leaves, and subtracted where one arrives. A level that takes several electrons at once is the mean of its steps. These levels weren't converged in the cell's size or checked against measurements, and a d or f level can depend strongly on the functional from which G₀W₀ starts.", "host's_gap_eV": 0.57, "levels": {"(+2/+1)": {"r²SCAN+rVV10's_level_as_percent_of_HSE06's_gap": 33, "G₀W₀'s_level_above_its_valence_band_eV": 0.32, "as_percent_of_its_gap": 56, "steps": [{"from_charge": 2, "to_charge": 1, "G₀W₀'s_level_with_the_atoms_held_eV": 0.42, "r²SCAN+rVV10's_relaxation_energy_eV": 0.06, "change_in_a_larger_supercell_eV": -0.04}]}}}}, "HSE06": {"method": {"name": "HSE06 supercell at one k-point, with the atoms relaxed from where r²SCAN+rVV10 left them after a search in PBEsol, and corrected for its size, with r²SCAN+rVV10's changes of energy in a larger supercell of 100 atoms at four k-points", "program": "Our DFT code, after the semilocal runs in VASP 6.6.1, with our own scripts for the search, the relaxations and the size correction", "known_error": "As it's run here, against 33 measured levels of 4d and 5d metals on a site (21 in Si or Ge), this method was 0.12 eV off on average, or 10% of the gap (32% at worst), and mostly too high, where guessing mid-gap is 26% off. Any that it didn't find in the gap (6) count as at its edge. That passed our mark. For impurities of all sorts it missed our pass mark in Ge, since it lacked over a fifth of the levels and it often mistook the change from one guest to another: 30 levels were 24% of the gap off on average, and mostly too high. The tests of the method as it's run here weren't blind: the calculation, and our rules for which values count, were refined after results on those cases had been seen, though nothing was fitted to them."}, "values": {"host_band_gap_eV": 0.63, "stable_charges": [2, 1, 0, -1], "transition_levels": [{"charges": "+2/+1", "above_valence_band_eV": 0.13, "below_conduction_band_eV": 0.5}, {"charges": "+1/0", "above_valence_band_eV": 0.27, "below_conduction_band_eV": 0.36}, {"charges": "0/-1", "above_valence_band_eV": 0.52, "below_conduction_band_eV": 0.11}], "capture_of_a_carrier": {"check_of_the_relaxation_energy": {"method": "r²SCAN+rVV10 in VASP, on its own structures, corrected for each cell's size", "in_the_first_supercell_at_one_k_point_eV": 0.08, "in_100_atoms_with_four_k_points_eV": 0.07}, "charge_before": 1, "captures": "electron", "zero_phonon_line_eV": 0.36, "relaxation_energy_eV": 0.12, "mean_phonon_energy_meV": null, "huang_rhys_factor": null, "classical_barrier_to_nonradiative_capture_eV": null, "emission_peak_if_radiative_eV": 0.25, "emission_width_at_300_K_eV": 0.18}}}, "DD-RSH-CAM": {"method": {"name": "DD-RSH-CAM supercell at one k-point, with the atoms relaxed from where r²SCAN+rVV10 left them after a search in PBEsol, and corrected for its size, with r²SCAN+rVV10's changes of energy in a larger supercell of 100 atoms at four k-points", "program": "Our DFT code, after the semilocal runs in VASP 6.6.1, with our own scripts for the search, the relaxations and the size correction", "known_error": "As it's run here, against 31 measured levels of 4d and 5d metals on a site (21 in Si or Ge), this method was 0.17 eV off on average, or 13% of the gap (32% at worst), and mostly too high, where guessing mid-gap is 25% off. Any that it didn't find in the gap (6) count as at its edge. That passed our mark. It gave no value for 2 more. For impurities of all sorts it missed our pass mark in Ge, since it lacked over a fifth of the levels and it often mistook the change from one guest to another: 30 levels were 23% of the gap off on average, and mostly too high. The tests of the method as it's run here weren't blind: the calculation, and our rules for which values count, were refined after results on those cases had been seen, though nothing was fitted to them."}, "values": {"host_band_gap_eV": 0.47, "stable_charges": [2, 1, 0, -1], "transition_levels": [{"charges": "+2/+1", "above_valence_band_eV": 0.02, "below_conduction_band_eV": 0.45}, {"charges": "+1/0", "above_valence_band_eV": 0.17, "below_conduction_band_eV": 0.31}, {"charges": "0/-1", "above_valence_band_eV": 0.39, "below_conduction_band_eV": 0.08}], "capture_of_a_carrier": {"check_of_the_relaxation_energy": {"method": "r²SCAN+rVV10 in VASP, on its own structures, corrected for each cell's size", "in_the_first_supercell_at_one_k_point_eV": 0.08, "in_100_atoms_with_four_k_points_eV": 0.07}, "charge_before": 1, "captures": "electron", "zero_phonon_line_eV": 0.31, "relaxation_energy_eV": 0.11, "mean_phonon_energy_meV": null, "huang_rhys_factor": null, "classical_barrier_to_nonradiative_capture_eV": null, "emission_peak_if_radiative_eV": 0.2, "emission_width_at_300_K_eV": 0.18}}}}, "formation_energy_from_the_elements_in_mid_gap": {"about": "The guest comes from its element at 0 K, and any atom that it replaces returns to its own, so no compound limits their chemical potentials. The Fermi level is in the middle of HSE06's gap, and each method has its own lowest charge there. The elements have r²SCAN's structures and magnetic orders in each method, but for weak moments and moves worth under 0.05 eV, and any change that r²SCAN found in a larger supercell is added in each. Unless it's noted otherwise, the r²SCAN and rev-vdW-DF2 values are VASP's, shifted by our DFT code's difference from it on single points in r²SCAN. The HSE06 value comes from the same code and supercells as its levels, with no dispersion forces. The rev-vdW-DF2 value comes from single points in VASP on r²SCAN's structures and spins, at each charge within 0.5 eV of the lowest in r²SCAN. HSE06's and rev-vdW-DF2's formation energies haven't been checked against measurements. The charge in mid-gap is +1 in r²SCAN+rVV10, 0 in HSE06, +2 in rev-vdW-DF2. HSE06's value rests on elemental Nb, and a hybrid is poorly suited to a metal with partly filled d bands.", "r²SCAN+rVV10": {"program": "VASP, shifted towards our DFT code", "charge": 1, "energy_eV": 0.15}, "HSE06": {"program": "our DFT code", "charge": 0, "energy_eV": -0.08, "by_charge_with_fermi_level_at_valence_band_top_eV": {"+2": -0.49, "+1": -0.36, "0": -0.08, "−1": 0.44}}, "rev-vdW-DF2": {"program": "VASP, shifted towards our DFT code", "charge": 2, "energy_eV": 0.48}, "agreement": {"on_the_sign": "too near zero to tell", "spread_eV": 0.56, "spread_as_percent_of_the_mean_size": 237}}, "explaining_quantities": {"about": "These are for the first supercell, and the charges that came out stable, except those whose energy is only an estimate. Each functional relaxes from the last one's structure, and stops once it's predicted to gain under 8 meV more (16 in r²SCAN, after its first step), so distances may be a few hundredths of an Å off its own minimum, or still the last one's. One k-point can split bonds that should be equal, by as much as 6% for a soft centre in a narrow gap, and so a splitting of that size doesn't show a real distortion. A guest's move off its site may be false too. Orbitals are Kohn–Sham ones at the supercell's one k-point, which misses the band edges, and count from that functional's own valence-band top with no correction for the cell's charge, so they aren't transition levels. The nearest atoms needn't all be bonded.", "host_band_edges_on_r²SCAN+rVV10's_structure_with_the_mean_potentials_aligned": {"r²SCAN+rVV10": {"valence_band_top_eV": 0.0, "conduction_band_bottom_eV": 0.44}, "HSE06": {"valence_band_top_eV": -0.16, "conduction_band_bottom_eV": 0.44}}, "host_static_permittivity_in_r²SCAN_principal_values": [27.1, 157.0, 159.9], "r²SCAN+rVV10": {"moments_and_shares": "within VASP's atomic spheres", "nearest_atoms_of_the_replaced_atom_Å": {"Te": [3.05, 3.06, 3.09, 3.22, 3.22, 3.24]}, "by_charge": {"+2": {"nearest_atoms_Å": {"Te": [2.8, 2.83, 2.84, 2.88, 2.9, 2.91]}, "guest_off_its_site_Å": 0.18, "largest_move_of_a_host_atom_Å": 0.39, "the_cell's_moment_μB": 0, "highest_filled_orbital": {"eV": -0.33, "percent_on_the_guest": 7}, "lowest_empty_orbital": {"eV": 0.34, "percent_on_the_guest": 59}}, "+1": {"nearest_atoms_Å": {"Te": [2.81, 2.82, 2.84, 2.91, 2.92, 2.92]}, "guest_off_its_site_Å": 0.18, "largest_move_of_a_host_atom_Å": 0.38, "the_cell's_moment_μB": 1, "moment_on_the_guest_μB": 0.83, "highest_filled_orbital": {"eV": -0.05, "percent_on_the_guest": 52}, "lowest_empty_orbital": {"eV": 0.38, "percent_on_the_guest": 54}}, "0": {"nearest_atoms_Å": {"Te": [2.84, 2.85, 2.85, 2.95, 2.96, 2.96]}, "guest_off_its_site_Å": 0.17, "largest_move_of_a_host_atom_Å": 0.35, "the_cell's_moment_μB": 2, "moment_on_the_guest_μB": 1.36, "highest_filled_orbital": {"eV": 0.11, "percent_on_the_guest": 56}, "lowest_empty_orbital": {"eV": 0.51, "percent_on_the_guest": 53}}, "-1": {"nearest_atoms_Å": {"Te": [2.86, 2.87, 2.88, 2.99, 3.0]}, "guest_off_its_site_Å": 0.17, "largest_move_of_a_host_atom_Å": 0.32, "the_cell's_moment_μB": 3, "moment_on_the_guest_μB": 1.76, "highest_filled_orbital": {"eV": 0.36, "percent_on_the_guest": 53}, "lowest_empty_orbital": {"eV": 0.7, "percent_on_the_guest": 4}}}}, "HSE06": {"moments_and_shares": "Hirshfeld's and Voronoi's, in our DFT code", "nearest_atoms_of_the_replaced_atom_Å": {"Te": [3.04, 3.06, 3.08, 3.21, 3.21, 3.23]}, "by_charge": {"+2": {"nearest_atoms_Å": {"Te": [2.77, 2.8, 2.81, 2.82, 2.84, 2.86]}, "guest_off_its_site_Å": 0.23, "largest_move_of_a_host_atom_Å": 0.44, "the_cell's_moment_μB": 0, "highest_filled_orbital": {"eV": -0.32, "percent_on_the_guest": 4}, "lowest_empty_orbital": {"eV": 0.68, "percent_on_the_guest": 40}}, "+1": {"nearest_atoms_Å": {"Te": [2.8, 2.81, 2.83, 2.87, 2.87, 2.88]}, "guest_off_its_site_Å": 0.22, "largest_move_of_a_host_atom_Å": 0.4, "the_cell's_moment_μB": 1, "moment_on_the_guest_μB": 0.94, "highest_filled_orbital": {"eV": -0.14, "percent_on_the_guest": 29}, "lowest_empty_orbital": {"eV": 0.7, "percent_on_the_guest": 36}}, "0": {"nearest_atoms_Å": {"Te": [2.85, 2.85, 2.86, 2.92, 2.93, 2.93]}, "guest_off_its_site_Å": 0.2, "largest_move_of_a_host_atom_Å": 0.35, "the_cell's_moment_μB": 2, "moment_on_the_guest_μB": 1.61, "highest_filled_orbital": {"eV": -0.01, "percent_on_the_guest": 35}, "lowest_empty_orbital": {"eV": 0.9, "percent_on_the_guest": 28}}, "-1": {"nearest_atoms_Å": {"Te": [2.86, 2.87, 2.87, 2.95, 2.95, 2.96]}, "guest_off_its_site_Å": 0.2, "largest_move_of_a_host_atom_Å": 0.34, "the_cell's_moment_μB": 3, "moment_on_the_guest_μB": 2.17, "highest_filled_orbital": {"eV": 0.33, "percent_on_the_guest": 38}, "lowest_empty_orbital": {"eV": 0.96, "percent_on_the_guest": 2}}}}, "DD-RSH-CAM": {"moments_and_shares": "Hirshfeld's and Voronoi's, in our DFT code", "nearest_atoms_of_the_replaced_atom_Å": {"Te": [3.05, 3.06, 3.09, 3.22, 3.22, 3.24]}, "by_charge": {"+2": {"nearest_atoms_Å": {"Te": [2.77, 2.8, 2.81, 2.84, 2.85, 2.87]}, "guest_off_its_site_Å": 0.22, "largest_move_of_a_host_atom_Å": 0.45, "the_cell's_moment_μB": 0, "highest_filled_orbital": {"eV": -0.34, "percent_on_the_guest": 4}, "lowest_empty_orbital": {"eV": 0.51, "percent_on_the_guest": 41}}, "+1": {"nearest_atoms_Å": {"Te": [2.8, 2.8, 2.83, 2.87, 2.88, 2.89]}, "guest_off_its_site_Å": 0.22, "largest_move_of_a_host_atom_Å": 0.41, "the_cell's_moment_μB": 1, "moment_on_the_guest_μB": 0.97, "highest_filled_orbital": {"eV": -0.21, "percent_on_the_guest": 29}, "lowest_empty_orbital": {"eV": 0.53, "percent_on_the_guest": 34}}, "0": {"nearest_atoms_Å": {"Te": [2.84, 2.84, 2.86, 2.92, 2.93, 2.94]}, "guest_off_its_site_Å": 0.2, "largest_move_of_a_host_atom_Å": 0.37, "the_cell's_moment_μB": 2, "moment_on_the_guest_μB": 1.62, "highest_filled_orbital": {"eV": -0.07, "percent_on_the_guest": 36}, "lowest_empty_orbital": {"eV": 0.71, "percent_on_the_guest": 32}}, "-1": {"nearest_atoms_Å": {"Te": [2.86, 2.87, 2.87, 2.95, 2.96, 2.97]}, "guest_off_its_site_Å": 0.21, "largest_move_of_a_host_atom_Å": 0.35, "the_cell's_moment_μB": 3, "moment_on_the_guest_μB": 2.15, "highest_filled_orbital": {"eV": 0.24, "percent_on_the_guest": 37}, "lowest_empty_orbital": {"eV": 0.78, "percent_on_the_guest": 2}}}}}, "structure": {"host": {"relaxed_in": "r²SCAN+rVV10", "relaxed_by": "our DFT code", "cell": {"a": 7.526, "b": 4.339, "c": 10.692, "beta": 103.61}, "sites": [["Bi", "2m", 0.3967, 0, 0.1951], ["Sb", "2n", 0.1013, 0.5, 0.8084], ["Te", "1a", 0, 0, 0], ["Te", "1e", 0.5, 0.5, 0], ["Te", "2m", 0.2064, 0, 0.646], ["Te", "2n", 0.2771, 0.5, 0.3604]], "starting_structure": "an ordered model of a disordered alloy, made by putting other elements into a structure from the Materials Project or the Crystallography Open Database and relaxing it with the learned potential PET-OMat"}, "defect_in_r²SCAN+rVV10": {"supercell_vectors_Å": [[-7.526, 8.678, 0.004], [5.016, 4.339, 10.388], [2.51, 8.678, -10.393]], "the_16_nearest_atoms_from_the_guest_by_charge_Å": {"+2": [["Te", 2.31, -0.01, 1.59], ["Te", -1.2, -1.94, 1.68], ["Te", -1.15, 1.96, 1.7], ["Te", -2.32, 0.0, -1.7], ["Te", 1.18, 2.01, -1.72], ["Te", 1.15, -2.02, -1.75], ["Sb", -3.74, 2.15, 0.15], ["Bi", 0.0, -4.33, 0.15], ["Bi", 0.04, 4.35, 0.17], ["Sb", -3.78, -2.15, 0.13], ["Sb", 3.78, -2.22, 0.09], ["Sb", 3.78, 2.23, 0.13], ["Sb", -1.25, 2.15, -3.89], ["Sb", -1.26, -2.19, -3.89], ["Bi", 2.55, 0.0, -3.91], ["Te", -4.93, -0.01, 1.85]], "+1": [["Te", 2.33, -0.01, 1.58], ["Te", -1.19, -1.95, 1.66], ["Te", -1.14, 1.95, 1.72], ["Te", 1.19, 2.02, -1.73], ["Te", -2.34, -0.02, -1.74], ["Te", 1.16, -2.03, -1.74], ["Sb", -3.7, 2.15, 0.14], ["Bi", 0.02, -4.32, 0.16], ["Bi", 0.02, 4.33, 0.18], ["Sb", -3.76, -2.15, 0.14], ["Sb", 3.77, -2.21, 0.12], ["Sb", 3.78, 2.21, 0.17], ["Sb", -1.26, 2.16, -3.86], ["Sb", -1.25, -2.19, -3.87], ["Bi", 2.54, -0.01, -3.9], ["Te", -4.92, -0.02, 1.84]], "0": [["Te", 2.36, -0.03, 1.58], ["Te", -1.19, -1.99, 1.65], ["Te", -1.16, 1.98, 1.69], ["Te", 1.2, 2.04, -1.77], ["Te", -2.36, -0.01, -1.78], ["Te", 1.18, -2.05, -1.79], ["Sb", -3.7, 2.16, 0.14], ["Sb", -3.74, -2.14, 0.14], ["Bi", 0.01, -4.32, 0.15], ["Bi", 0.01, 4.33, 0.17], ["Sb", 3.77, -2.18, 0.12], ["Sb", 3.77, 2.19, 0.15], ["Sb", -1.27, 2.17, -3.84], ["Sb", -1.25, -2.18, -3.88], ["Bi", 2.52, -0.01, -3.91], ["Te", -4.91, -0.02, 1.82]], "-1": [["Te", 2.36, -0.02, 1.61], ["Te", -1.18, 1.99, 1.71], ["Te", -1.2, -1.99, 1.69], ["Te", 1.2, 2.06, -1.78], ["Te", 1.2, -2.06, -1.8], ["Te", -2.4, -0.01, -1.79], ["Sb", -3.71, 2.17, 0.15], ["Bi", -0.02, -4.31, 0.18], ["Sb", -3.74, -2.16, 0.16], ["Bi", -0.02, 4.33, 0.17], ["Sb", 3.75, -2.18, 0.1], ["Sb", 3.76, 2.18, 0.14], ["Sb", -1.28, 2.17, -3.83], ["Sb", -1.27, -2.17, -3.88], ["Bi", 2.5, -0.01, -3.9], ["Te", -4.92, -0.01, 1.83]]}}}, "notes": {"on all the methods": ["Charges from +2 to −2 were calculated, in a supercell of 50 atoms whose images lie 11.5 Å apart. There, at one mean-value k-point, away from Γ, VASP relaxed 48 defect structures with PBEsol, and then, with r²SCAN+rVV10, the best at each charge that the defect held. A relaxation stops, often at its first step in the second functional, once it is predicted to gain under 4 meV more in the first or 8 meV in the second (16 after its first step), and that gain is counted. One that runs out of steps may have up to 50 meV left. The size correction (after Kumagai and Oba) uses a static permittivity of 27 to 160 by axis. Across a direct gap of only 0.47 eV that permittivity may be too large, and so the correction too small. It may also be unconverged. Of the structures in PBEsol, 16 began from random distortions, at charges of +2, +1, 0 and −1. Where PBEsol left other forms near the best there, the lowest few were relaxed in r²SCAN+rVV10 too. That stage found no clearly lower state that is counted.", "Only the nearest neighbours are listed, so longer bonds may be left out.", "Every value leaves out spin–orbit coupling, which in r²SCAN+rVV10 narrows the host's gap by 0.35 eV (78%).", "The host was relaxed with its symmetry kept. On a coarser k-mesh that both codes took, VASP's gap with the supercell's PAW files differs from our DFT code's in HSE06 by −0.069 eV (−11.4%), and in DD-RSH-CAM by −0.055 eV (−11.9%). The conduction-band bottom is set by our DFT code's gap, so depths below it from VASP's cells would change by as much against VASP's own.", "DD-RSH-CAM's share of exact exchange comes from the electronic permittivity in r²SCAN, and wasn't made self-consistent. Fitted to the screening in the random-phase approximation on r²SCAN's bands, its inverse range is 1.17 Å⁻¹.", "Spin–orbit coupling closes the host's gap in r²SCAN, or nearly does, and may invert its bands, so that gap's change may understate how far the edges move.", "The search can still miss a lower structure. In 91 settled defects of a random sample, twelve further random starting structures at each charge that they held lowered the least energy at some Fermi level by over 0.1 eV in 11, in r²SCAN's first supercell. The median of those falls was 0.4 eV (17% of the gap), and the largest 1.9 eV. Counting unstable charges too, 27 of 424 states fell by over 0.1 eV. This record's values include no such further random structures.", "To scale any error here, 0.1 eV is 17% of this crystal's gap in HSE06. The tests and other runs of ours that the methods' notes cite mostly used earlier builds of the programs."], "on r²SCAN+rVV10": ["Aligned by the mean electrostatic potential, HSE06's valence-band top lies 0.16 eV below r²SCAN+rVV10's, and its conduction-band bottom 0.01 eV above r²SCAN+rVV10's, whose gap is 0.44 eV with the supercell's settings. Unless it is said below, a deep level stays put while those edges move, so its depth changes by that edge's shift.", "With r²SCAN+rVV10, VASP also relaxed the states that are stable or nearly so in a larger supercell, of 100 atoms whose images lie 15.1 Å apart, and corrected them likewise. That changed their energies by +0.18 eV at +2, +0.14 eV at +1, +0.10 eV at 0 and +0.01 eV at −1. In that cell they and the perfect crystal were last relaxed with four k-points in place of one, which by itself changed their energies by up to 0.05 eV. The results include those changes, while the structures and the relaxation that follows a capture are the first cell's. Any other charge takes the change of the nearest one that was repeated. Counting from the valence-band top, the first cell alone gave (+2/+1) at 0.24 eV; (+1/0) at 0.37 eV; (0/−1) at 0.59 eV. A still larger cell might move the formation energy by up to as much again, either way.", "At a charge of +2, it has 6 Te at 2.80 to 2.91 Å, where Bi had 6 Te at 3.06 to 3.23 Å. At a charge of +1, with one unpaired electron and 70% of the atoms' spin on one Nb, it has 6 Te at 2.81 to 2.92 Å, where Bi had 6 Te at 3.06 to 3.23 Å. At a charge of 0, with two unpaired electrons and 72% of the atoms' spin on one Nb, it has 6 Te at 2.84 to 2.96 Å, where Bi had 6 Te at 3.06 to 3.23 Å. At a charge of −1, with three unpaired electrons and 69% of the atoms' spin on one Nb, it has 6 Te at 2.86 to 3.00 Å, where Bi had 6 Te at 3.06 to 3.23 Å.", "These energies put the crystal 2 meV per atom above its competing phases of other formulas, which is within the functional's error, so it is taken as level with them, which narrows the chemical potentials' range or fixes them.", "At a charge of 0 the defect can capture a hole from the valence-band top, which frees 0.33 eV. The atoms then move, by 1.7 amu^½ Å in mass-weighted distance, and give 0.10 eV to phonons, so the emission peaks at 0.23 eV. Of that relaxation, 0.05 eV is the correction for the cell's size, mostly for the ions' polarisation beyond it. The motion and its forces are only those within the cell. They relax too little within the cell for the phonons' energy to be told from noise, but by a classical estimate the band is 0.17 eV wide at half its height at 300 K. As it came, that energy is 15 meV, for a Huang–Rhys factor of 6.7, which is only for information. The two states' parabolas cross 0.13 eV up, which is the classical barrier to capture without light. Any error in HSE06's gap passes into these energies. This isn't the light of a transition within Nb's own d or f shells, which wasn't calculated. With so little relaxation the barrier can't be told from noise either. In our tests of an earlier version of this method in GaN, emission peaks were 0.15 to 0.9 eV too low, or 4 to 26% of its gap.", "Where Nb has a partly filled d or f shell, its levels are less sure, since r²SCAN misplaces such a shell. At a charge of −2 a state with two unpaired electrons lay lowest in PBEsol, but had some of its charge in a band. So the one that was kept, with no unpaired electrons, may be an excited state, and that charge more stable than it seems. That near the valence-band top, and at so high a charge, (+2/+1) may not lie in the gap at all, given the error of the correction for the cell's size.", "At a charge of −2, where it isn't stable, the last carriers may be the band's own, which only so small a cell holds near the defect. The level (0/−1) lies so near the conduction-band bottom that the charge −1 may not be stable. The charges +1 and 0 are stable by 0.09 eV at most, which is within this method's error, so they may not all be stable.", "The chemical potentials rest on energies at 0 K in r²SCAN+rVV10, by our DFT code, of the elements, the host and any competing phases, each relaxed within its symmetry and searched for lower magnetic states in small cells. Those phases were picked from lists of known and predicted crystals by earlier calculations and learned potentials' estimates, so one may have been missed. Unmeasured cells that seem to be only the host with a little of the guest weren't counted.", "The formation energy depends only on the difference between the two chemical potentials, and other pairs may give the same.", "The potentials depend on a compound of which our lists have no measured structure. If it isn't really so stable, the defect would usually cost less."], "on HSE06": ["Our DFT code then relaxed the perfect cell and six of the defect's structures in HSE06, on the same lattice but without dispersion forces. The perfect cell's atoms moved by up to 0.05 Å, which gained 0.05 eV, and the defect's structures were given the same moves beforehand. The valence-band top and the gap of 0.63 eV are HSE06's by our DFT code for the crystal's own cell, whose atoms were relaxed likewise, but on a k-mesh and with its symmetry kept. That widened the gap by 0.03 eV.", "At each structure's end our DFT code searched for a lower electronic state, with the net spin free. The atoms were held in that search, so it can miss a state that is lower only once they have moved. At a charge of −2 it found a state 0.49 eV lower, with a net moment of 2.0 μB, which isn't counted, since a carrier is in a band or a wide orbital there, which gains too much by exchange with itself in so small a cell.", "With r²SCAN+rVV10, VASP also relaxed the states that are stable or nearly so in a larger supercell, of 100 atoms whose images lie 15.1 Å apart, and corrected them likewise. That changed their energies by +0.18 eV at +2, +0.14 eV at +1, +0.10 eV at 0 and +0.01 eV at −1. In that cell they and the perfect crystal were last relaxed with four k-points in place of one, which by itself changed their energies by up to 0.05 eV. HSE06 wasn't run in that cell, and its energies at those charges are given the same changes. Any other charge takes the change of the nearest one that was repeated.", "As the Fermi level rises through the gap, the defect's charge goes from +2 to +1, then 0, then −1. (+2/+1) lies 0.13 eV above the valence-band top and 0.50 eV below the conduction-band bottom. (+1/0) lies 0.27 eV above the valence-band top and 0.36 eV below the conduction-band bottom. (0/−1) lies 0.52 eV above the valence-band top and 0.11 eV below the conduction-band bottom.", "Counting from the valence-band top, the study from r²SCAN+rVV10's energies, in HSE06's gap of 0.60 eV on r²SCAN's structure, has (+2/+1) at 0.20 eV; (+1/0) at 0.33 eV; (0/−1) at 0.50 eV.", "At a charge of +2, it has 6 Te at 2.77 to 2.86 Å, where Bi had 6 Te at 3.06 to 3.22 Å. At a charge of +1, with one unpaired electron and 78% of the atoms' spin on one Nb, it has 6 Te at 2.80 to 2.88 Å, where Bi had 6 Te at 3.06 to 3.22 Å. At a charge of 0, with two unpaired electrons and 77% of the atoms' spin on one Nb, it has 6 Te at 2.85 to 2.93 Å, where Bi had 6 Te at 3.06 to 3.22 Å. At a charge of −1, with three unpaired electrons and 71% of the atoms' spin on one Nb, it has 6 Te at 2.86 to 2.96 Å, where Bi had 6 Te at 3.06 to 3.22 Å.", "The defect's own relaxation in HSE06 gained 0.05 eV at +2, 0.01 eV at +1, 0.01 eV at 0, 0.04 eV at −1 and 0.03 eV at −2.", "At a charge of +1 the defect can capture an electron from the conduction-band bottom, which frees 0.36 eV. The atoms then move, by 2.0 amu^½ Å in mass-weighted distance, and give 0.12 eV to phonons, so the emission peaks at 0.25 eV. Of that relaxation, 0.04 eV is the correction for the cell's size, mostly for the ions' polarisation beyond it. The motion and its forces are only those within the cell. They relax too little within the cell for the phonons' energy to be told from noise, but by a classical estimate the band is 0.18 eV wide at half its height at 300 K. As it came, that energy is 15 meV, for a Huang–Rhys factor of 7.9, which is only for information. The two states' parabolas cross 0.13 eV up, which is the classical barrier to capture without light. Any error in HSE06's gap passes into these energies. This isn't the light of a transition within Nb's own d or f shells, which wasn't calculated. With so little relaxation the barrier can't be told from noise either. This hybrid's light, as it's calculated here, wasn't checked against measurement.", "Where Nb has a partly filled d or f shell, its levels are less sure, since its starting structures and spins come from semilocal functionals, and a hybrid too can misplace such a shell. That near the valence-band top, and at so high a charge, (+2/+1) may not lie in the gap at all, given the error of the correction for the cell's size.", "The charge +1 is stable by only 0.07 eV, which is within this method's error, so it may not be stable at all. The level (0/−1) lies so near the conduction-band bottom that the charge −1 may not be stable."], "on DD-RSH-CAM": ["Our DFT code then relaxed the perfect cell and six of the defect's structures in DD-RSH-CAM, on the same lattice but without dispersion forces. The perfect cell's atoms moved by up to 0.02 Å, which gained 0.00 eV, and the defect's structures were given the same moves beforehand. The valence-band top and the gap of 0.47 eV are DD-RSH-CAM's by our DFT code for the crystal's own cell, whose atoms were relaxed likewise, but on a k-mesh and with its symmetry kept. That widened the gap by 0.01 eV. DD-RSH-CAM's share of exact exchange falls from 100% at short range to 3% at long range, which is the inverse of the crystal's electronic permittivity, and is half way between at 0.4 Å.", "At each structure's end our DFT code searched for a lower electronic state, with the net spin free. The atoms were held in that search, so it can miss a state that is lower only once they have moved. At a charge of −2 it found a state 0.45 eV lower, with a net moment of 2.0 μB, which isn't counted, since a carrier is in a band or a wide orbital there, which gains too much by exchange with itself in so small a cell.", "With r²SCAN+rVV10, VASP also relaxed the states that are stable or nearly so in a larger supercell, of 100 atoms whose images lie 15.1 Å apart, and corrected them likewise. That changed their energies by +0.18 eV at +2, +0.14 eV at +1, +0.10 eV at 0 and +0.01 eV at −1. In that cell they and the perfect crystal were last relaxed with four k-points in place of one, which by itself changed their energies by up to 0.05 eV. DD-RSH-CAM wasn't run in that cell, and its energies at those charges are given the same changes. Any other charge takes the change of the nearest one that was repeated.", "As the Fermi level rises through the gap, the defect's charge goes from +2 to +1, then 0, then −1. (+2/+1) lies 0.02 eV above the valence-band top and 0.45 eV below the conduction-band bottom. (+1/0) lies 0.17 eV above the valence-band top and 0.31 eV below the conduction-band bottom. (0/−1) lies 0.39 eV above the valence-band top and 0.08 eV below the conduction-band bottom.", "Counting from the valence-band top, the study from r²SCAN+rVV10's energies, in HSE06's gap of 0.6 eV, has (+2/+1) at 0.20 eV; (+1/0) at 0.33 eV; (0/−1) at 0.50 eV. That puts (+2/+1) 0.40 eV, (+1/0) 0.28 eV and (0/−1) 0.10 eV below HSE06's conduction-band bottom.", "At a charge of +2, it has 6 Te at 2.77 to 2.87 Å, where Bi had 6 Te at 3.06 to 3.23 Å. At a charge of +1, with one unpaired electron and 78% of the atoms' spin on one Nb, it has 6 Te at 2.80 to 2.89 Å, where Bi had 6 Te at 3.06 to 3.23 Å. At a charge of 0, with two unpaired electrons and 77% of the atoms' spin on one Nb, it has 6 Te at 2.84 to 2.94 Å, where Bi had 6 Te at 3.06 to 3.23 Å. At a charge of −1, with three unpaired electrons and 71% of the atoms' spin on one Nb, it has 6 Te at 2.86 to 2.97 Å, where Bi had 6 Te at 3.06 to 3.23 Å.", "The defect's own relaxation in DD-RSH-CAM gained 0.05 eV at +2, 0.01 eV at +1, 0.01 eV at 0, 0.03 eV at −1 and 0.02 eV at −2.", "At a charge of +1 the defect can capture an electron from the conduction-band bottom, which frees 0.31 eV. The atoms then move, by 1.9 amu^½ Å in mass-weighted distance, and give 0.11 eV to phonons, so the emission peaks at 0.20 eV. Of that relaxation, 0.04 eV is the correction for the cell's size, mostly for the ions' polarisation beyond it. The motion and its forces are only those within the cell. They relax too little within the cell for the phonons' energy to be told from noise, but by a classical estimate the band is 0.18 eV wide at half its height at 300 K. As it came, that energy is 14 meV, for a Huang–Rhys factor of 7.7, which is only for information. The two states' parabolas cross 0.09 eV up, which is the classical barrier to capture without light. Any error in DD-RSH-CAM's gap passes into these energies. This isn't the light of a transition within Nb's own d or f shells, which wasn't calculated. With so little relaxation the barrier can't be told from noise either. This hybrid's light, as it's calculated here, wasn't checked against measurement.", "Where Nb has a partly filled d or f shell, its levels are less sure, since its starting structures and spins come from semilocal functionals, and a hybrid too can misplace such a shell. That near the valence-band top, and at so high a charge, (+2/+1) may not lie in the gap at all, given the error of the correction for the cell's size.", "The charges +1 and 0 are stable by 0.11 eV at most, which is within this method's error, so they may not all be stable. The level (0/−1) lies so near the conduction-band bottom that the charge −1 may not be stable."]}, "run_times": ["HSE06 single point, with a search for lower states, in our DFT code (50 atoms): 13 s on one H100.", "HSE06 relaxation, with a search for lower states, in our DFT code, 7 runs (50 atoms): 161 to 1,821 s each on 8 vCPUs (AMD EPYC, Intel Xeon).", "HSE06 band edges of the host in our DFT code (10 atoms): 12 s on 16 vCPUs (AMD EPYC).", "HSE06 relaxation of the host's own cell in our DFT code (10 atoms): 47 s on 8 vCPUs (AMD EPYC).", "HSE06 band edges of the host in our DFT code (10 atoms): 24 s on 8 vCPUs (AMD EPYC).", "DD-RSH-CAM single point, with a search for lower states, in our DFT code, 2 runs (50 atoms): 219 to 720 s each on 8 vCPUs (AMD EPYC).", "DD-RSH-CAM relaxation, with a search for lower states, in our DFT code, 7 runs (50 atoms): 155 to 1,366 s each on 8 vCPUs (AMD EPYC, Intel Xeon).", "DD-RSH-CAM band edges of the host in our DFT code (10 atoms): 14 s on 16 vCPUs (AMD EPYC).", "DD-RSH-CAM relaxation of the host's own cell in our DFT code (10 atoms): 58 s on 8 vCPUs (AMD EPYC).", "DD-RSH-CAM band edges of the host in our DFT code (10 atoms): 74 s on 8 vCPUs (Intel Xeon).", "HSE06 single point, with a search for lower states, in our DFT code (50 atoms): 636 s on 8 vCPUs (AMD EPYC).", "HSE06 single point of a reference in our DFT code, 2 runs (1 to 2 atoms): 16 to 20 s each on 8 vCPUs (AMD EPYC).", "r²SCAN+rVV10 single point, with a search for lower states, in our DFT code, 5 runs (50 atoms): 101 to 342 s each on 8 vCPUs (Intel Xeon).", "r²SCAN+rVV10 single point of a reference in our DFT code, 2 runs (1 to 2 atoms): 6 to 10 s each on 8 vCPUs (Intel Xeon).", "G₀W₀ of the host in our DFT code (10 atoms): 101 s on 16 vCPUs (Intel Xeon).", "G₀W₀ of a doped supercell in our DFT code (50 atoms): 80 s on 16 vCPUs (AMD EPYC)."]}